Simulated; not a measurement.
{"formula": "Ba3Sc2O7", "space_group": "I4/mmm", "property": "surface energy and work function", "of": {"face": "(1 0 3)", "termination": "half a plane of Ba, with O at 0.30 Å beneath it as cut"}, "method": {"name": "r²SCAN on a slab", "program": "dft", "known_error": "In our r²SCAN tests on four faces of Fe and Ni, work functions were 0.25 to 1.0 eV too low, and Fe's mean surface energy matched measurement; other magnets' are untested."}, "notes": ["The slab was started in the crystal's magnetic order, and no other was tried at the face.", "The surface stress is rough: in our test on one face of a metal, it went from 0.8 to 1.9 N/m with the mesh and the thickness.", "The moments are sizes, for each element's outermost atoms, however deep those lie. Each is within a sphere whose radius is about 0.4 of its atom's shortest bond, so a change in that bond at the face changes the value by that alone.", "The cut leaves half of one plane on each side, and a face that ends in a whole plane can have very different values.", "The cut breaks 23.0 Ba–O (2.82 to 2.96 Å) and 7.7 Sc–O (2.09 to 2.11 Å) bonds per nm², for the two new faces together.", "The slab is bare and stoichiometric. A learned potential (PET-OMat) chose its cut and starting positions, from which r²SCAN relaxed it. A reconstruction may have been missed, and no other thickness was tried.", "The remaining notes are on the crystal's structure and ground state.", "r²SCAN can give a metal moments that are too large, or that the real one lacks, and can choose the wrong order."], "caution": "The crystal's structure or ground state is in some doubt; see the notes after the results.", "structure": {"cell": {"a": 4.179, "c": 21.649}, "sites": [["Ba", "2a", 0, 0, 0], ["Ba", "4e", 0, 0, 0.1832], ["Sc", "4e", 0, 0, 0.4031], ["O", "2b", 0, 0, 0.5], ["O", "4e", 0, 0, 0.3058], ["O", "8g", 0, 0.5, 0.096]], "relaxed_in": "r²SCAN", "starting_structure": "a calculated one from the Alexandria database", "slab": {"atoms": 72, "thickness_A": 10.8, "surface_cell": {"a": 8.36, "b": 12.68, "gamma": 99.5}}}, "values": {"surface_energy_J_per_m2": 0.95, "work_function_eV": 4.73, "tensile_surface_stress_averaged_over_directions_N_per_m": 0.6, "outer_atoms_move_out_from_slab_middle_A": {"Ba": -0.25}, "moment_within_spheres_of_topmost_atoms_μB": {"O": 0.85}, "their_moment_within_spheres_in_the_crystal_μB": {"O": 0.28}}, "ground_state": {"method": "r²SCAN", "program": "dft", "energy_above_hull_meV_per_atom": 81, "magnetic_order": "ferromagnetic", "kind_of_order_is_decided_in_this_method": false}, "notes_on_the_results": {"notes": ["Another cut of this face gives 0.94 J/m², as the mean of its two sides.", "Another cut of this face gives 0.97 J/m², as the mean of its two sides.", "The remaining notes are on the crystal's structure and ground state.", "The magnetic order is undecided, since the lowest states are too close to rank with confidence.", "The crystal's carriers and moments are those of holes in its anions' p bands. A functional without exact exchange spreads such holes too far, and so can a hybrid on the same symmetric structure. A real crystal would probably trap them, on single anions or in bonds between two, and not be a magnetic metal."]}, "run_times": {"this_property": ["The learned potential PET-OMat, first guess at the structure, which DFT may not use (12 atoms): 9 s on 4 vCPUs (Intel Xeon).", "The learned potential PET-OMat, screening and relaxations of candidate slabs, 4 runs: from 81 s (at most 96 atoms, 1 face) to 5.1 min (at most 96 atoms, 13 faces) on 16 vCPUs (AMD EPYC), summing to 9.4 min.", "r²SCAN relaxation in a fixed cell, 6 runs (spin-polarised, cell with vacuum): from 15 s (12 atoms, 81 k-points, 4 steps) to 9.1 min (36 atoms, 27 k-points, 13 steps) on 16 vCPUs (AMD EPYC), summing to 25 min.", "r²SCAN single point, 11 runs (spin-polarised): from 16 s (12 atoms, 169 k-points, cell with vacuum) to 7.6 min (72 atoms, 35 k-points, cell with vacuum) on 16 vCPUs (AMD EPYC), summing to 33 min.", "Together these used 18 vCPU-hours.", "These runs were for 6 cuts of its faces together."]}}